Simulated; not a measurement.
{"formula": "Tl2BaMo2O8", "space_group": "R-3m", "property": "phonon spectrum", "method": {"name": "harmonic phonons by finite displacements in r²SCAN", "program": "Our DFT code for the forces and phonopy 4.13 for the interpolation, with our own scripts for the force constants and sums", "known_error": "In our tests of r²SCAN, 11 of 136 crystals with a measured structure had an imaginary mode, and in 7 crystals whose lowest mode was at 20i to 73i cm⁻¹, VASP's lay within 9 cm⁻¹ of it."}, "notes": ["The force constants are from frozen waves at 4 distinct wavevectors, on a superlattice that is at least 12 Å across.", "The LO–TO splitting is from Born charges and ε∞ found by perturbation theory in our DFT code with r²SCAN.", "The optical frequencies at Γ are without the shift of the longitudinal modes.", "The zone's boundary is listed only where a wave doubles the cell.", "The dispersion's lines are in the reciprocal axes of the conventional cell, and run from Γ up to the wave that doubles the primitive cell. A point with * is interpolated, which is least sure for the lowest branches, and can make a real mode imaginary. At ζ = 0 the longitudinal modes have their shift for that direction.", "A negative frequency is an imaginary one.", "Wavevectors q are in the reciprocal axes of the conventional cell.", "The vibrations are calculated without spin–orbit coupling, which can shift them with such heavy atoms.", "The remaining notes are on the crystal's structure and ground state.", "In a wide-gap oxide of Ti, V, Nb, Ta, Mo or W, the gap in r²SCAN is typically 0 to 15% below the measured edge of absorption, by our tests."], "caution": "Some of these results are doubtful; see the notes after them.", "values": {"has_imaginary_modes": true, "most_imaginary_frequency_cm-1": -56, "most_imaginary_at": "q = (0, 0, 3/2)", "highest_frequency_cm-1": 923, "optical_frequencies_at_gamma_cm-1": [-43, -43, 42, 42, 45, 47, 47, 71, 72, 72, 86, 90, 104, 110, 110, 120, 137, 137, 303, 303, 304, 304, 317, 317, 329, 336, 336, 373, 807, 807, 811, 811, 832, 842, 909, 912], "highest_longitudinal_frequency_at_gamma_cm-1": 923, "frequencies_at_zone_boundary_cm-1": {"q = (0, 0, 3/2)": [-56, -56, 24, 24, 36, 36, 46, 47, 47, 66, 66, 71, 75, 86, 90, 118, 120, 120, 129, 129, 146, 300, 300, 308, 308, 315, 315, 341, 341, 355, 368, 803, 803, 815, 815, 852, 893, 907, 922], "q = (1/2, 0, 1/2)": [-45, 20, 24, 31, 31, 41, 46, 54, 55, 57, 63, 72, 81, 88, 103, 119, 120, 132, 142, 147, 148, 291, 293, 302, 311, 313, 326, 331, 339, 347, 359, 807, 808, 827, 829, 837, 879, 909, 910], "q = (0, 1/2, 1)": [-45, 22, 24, 32, 36, 39, 45, 50, 55, 61, 63, 72, 89, 98, 101, 118, 120, 135, 135, 144, 153, 291, 295, 310, 312, 312, 318, 326, 341, 345, 355, 806, 810, 821, 841, 851, 872, 906, 909]}, "dispersion_cm-1": {"(ζ, 0, 0)": {"ζ = 0": [-43, -32, 0, 0, 0, 42, 45, 47, 47, 71, 72, 72, 77, 86, 90, 104, 110, 110, 120, 137, 163, 303, 303, 304, 310, 317, 319, 329, 336, 336, 373, 807, 807, 811, 832, 842, 887, 909, 912], "ζ = 3/4*": [-50, -25, 21, 28, 35, 39, 45, 48, 50, 57, 66, 71, 82, 99, 104, 108, 119, 125, 133, 134, 151, 296, 302, 304, 310, 314, 316, 337, 339, 349, 359, 806, 811, 816, 828, 844, 884, 907, 915], "ζ = 1*": [-53, -53, 19, 19, 38, 38, 45, 47, 47, 54, 67, 67, 86, 88, 90, 115, 117, 117, 132, 132, 146, 300, 300, 307, 307, 316, 316, 340, 340, 352, 370, 804, 804, 814, 814, 849, 893, 908, 922], "ζ = 3/2": [-45, 22, 24, 32, 36, 39, 45, 50, 55, 61, 63, 72, 89, 98, 101, 118, 120, 135, 135, 144, 153, 291, 295, 310, 312, 312, 318, 326, 341, 345, 355, 806, 810, 821, 841, 851, 872, 906, 909]}, "(ζ, ζ, 0)": {"ζ = 0": [-43, -32, 0, 0, 0, 42, 45, 47, 47, 71, 72, 72, 77, 86, 90, 104, 110, 110, 120, 137, 163, 303, 303, 304, 310, 317, 319, 329, 336, 336, 373, 807, 807, 811, 832, 842, 887, 909, 912], "ζ = 1/3*": [-32, -31, 21, 37, 38, 44, 48, 55, 56, 57, 69, 74, 82, 95, 100, 119, 123, 136, 138, 147, 147, 294, 300, 304, 307, 315, 324, 329, 329, 347, 358, 805, 806, 830, 838, 851, 867, 906, 909], "ζ = 1/2": [-45, 22, 24, 32, 36, 39, 45, 50, 55, 61, 63, 72, 89, 98, 101, 118, 120, 135, 135, 144, 153, 291, 295, 310, 312, 312, 318, 326, 341, 345, 355, 806, 810, 821, 841, 851, 872, 906, 909]}, "(0, 0, ζ)": {"ζ = 0": [-43, -43, 0, 0, 0, 42, 42, 45, 47, 47, 72, 72, 86, 90, 100, 104, 110, 110, 137, 137, 145, 303, 303, 304, 304, 317, 317, 336, 336, 347, 373, 807, 807, 811, 811, 842, 893, 909, 923], "ζ = 3/4*": [-50, -50, 14, 14, 39, 40, 40, 47, 47, 47, 69, 69, 86, 90, 93, 112, 114, 114, 134, 134, 146, 301, 301, 306, 306, 316, 316, 339, 339, 350, 371, 805, 805, 813, 813, 846, 893, 908, 922], "ζ = 3/2": [-56, -56, 24, 24, 36, 36, 46, 47, 47, 66, 66, 71, 75, 86, 90, 118, 120, 120, 129, 129, 146, 300, 300, 308, 308, 315, 315, 341, 341, 355, 368, 803, 803, 815, 815, 852, 893, 907, 922]}}, "density_of_states": {"bin_width_cm-1": 50, "percent_of_modes": [16, 16, 17, 1, 0, 4, 19, 3, 0, 0, 0, 0, 0, 0, 0, 0, 12, 3, 5], "percent_imaginary": 4.1}, "mean_frequency_cm-1": null, "zero_point_energy_meV_per_atom": null, "vibrational_entropy_J_per_K_mol_atoms": null, "isochoric_heat_capacity_J_per_K_mol_atoms": null}, "structure": {"cell": {"a": 6.061, "c": 22.039}, "sites": [["Tl", "6c", 0, 0, 0.1944], ["Ba", "3a", 0, 0, 0], ["Mo", "6c", 0, 0, 0.4018], ["O", "6c", 0, 0, 0.322], ["O", "18h", 0.1602, 0.8398, 0.5727]], "relaxed_in": "r²SCAN", "starting_structure": "a calculated one from the Materials Cloud three-dimensional crystals database, as copied in the data set Massive Atomic Diversity"}, "ground_state": {"method": "r²SCAN", "program": "our DFT code", "energy_above_hull_meV_per_atom": 12, "magnetic_order": "none"}, "notes_on_the_results": {"notes": ["There are imaginary modes at 4 of the 4 wavevectors that were calculated. The lowest calculated mode is 56i cm⁻¹ at q = (0, 0, 3/2). It has 57% of its kinetic energy on O and 43% on Ba, and moves the atoms mostly perpendicular to c. O moves furthest. So the crystal would distort at 0 K, unless zero-point motion prevents it. Heat can make such a structure stable, which harmonic phonons can't show.", "The sums over the modes don't count as values, since they need every mode to be real. With every imaginary mode, which is 4.1% of all, taken as a real one of the same size, the sums over the zone give a mean frequency of 298 cm⁻¹, a zero-point energy of 55.5 meV per atom, and at 298 K an entropy of 34.0 and a heat capacity of 20.0 J/(K·mol of atoms). The lowest gap in the spectrum runs from 163 to 291 cm⁻¹."]}, "run_times": {"this_property": ["Our DFT code, r²SCAN single point, 13 runs (13 atoms, 4×4×4 k-mesh): 10 to 22 s each on 4 vCPUs (AMD EPYC), summing to 4.1 min.", "Our DFT code, r²SCAN single point, 32 runs (26 atoms, 32 k-points): 10 to 26 s each on 16 vCPUs, summing to 7.6 min.", "Our DFT code, r²SCAN DFPT permittivity and Born charges with their ground state (13 atoms, 49 k-points, further k-points of its own for the field's response): 10 s on 16 vCPUs (AMD EPYC).", "phonopy, phonon spectrum and thermal properties from given force constants (13 atoms): 7 s on 4 vCPUs (Intel Xeon).", "phonopy, phonon density of states from given force constants (13 atoms): 3 s on 4 vCPUs (Intel Xeon).", "phonopy, phonon dispersion from given force constants (13 atoms): 2 s on 4 vCPUs (Intel Xeon).", "Together these used 2.4 vCPU-hours."]}}